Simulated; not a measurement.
{"formula": "Ge7Si9", "space_group": "Pm", "property": "refractive index and optical absorption", "method": {"name": "r²SCAN by independent particles, moved to HSE06's gap, without excitons, local fields, phonons or spin–orbit coupling", "program": "dft", "known_error": "In our tests on 54 crystals with direct gaps over 1.2 eV, it missed the refractive index measured below the gap by 3% on average, while Abbe numbers were about a quarter too high, and absorption near the edge was often only half the measured."}, "notes": ["Coordinates of k are in the reciprocal axes of the conventional cell."], "caution": "Some of these results are doubtful; see the notes after them.", "structure": {"cell": {"a": 5.534, "b": 3.914, "c": 31.312, "beta": 89.98}, "sites": [["Ge", "1a", 0, 0, 0], ["Ge", "1a", -0.0007, 0, 0.2492], ["Ge", "1a", -0.0011, 0, 0.5006], ["Ge", "1a", -0.0005, 0, 0.7494], ["Ge", "1a", 0.7393, 0, 0.3125], ["Ge", "1a", 0.7395, 0, 0.5642], ["Ge", "1a", 0.751, 0, 0.0647], ["Ge", "1a", 0.7498, 0, 0.814], ["Ge", "1a", 0.9892, 0, 0.3768], ["Ge", "1b", 0.2397, 0.5, 0.8778], ["Ge", "1b", 0.24, 0.5, 0.6261], ["Ge", "1b", 0.2502, 0.5, 0.3763], ["Ge", "1b", 0.489, 0.5, 0.0646], ["Ge", "1b", 0.4895, 0.5, 0.813], ["Si", "1a", 0.7399, 0, 0.4392], ["Si", "1a", 0.7406, 0, 0.9384], ["Si", "1a", 0.7417, 0, 0.1875], ["Si", "1a", 0.7403, 0, 0.6878], ["Si", "1a", 0.9883, 0, 0.6268], ["Si", "1a", 0.9896, 0, 0.8776], ["Si", "1a", 0.9987, 0, 0.1275], ["Si", "1b", 0.2414, 0.5, 0.1279], ["Si", "1b", 0.2506, 0.5, 0.0006], ["Si", "1b", 0.2496, 0.5, 0.7493], ["Si", "1b", 0.2508, 0.5, 0.25], ["Si", "1b", 0.25, 0.5, 0.5007], ["Si", "1b", 0.4897, 0.5, 0.3122], ["Si", "1b", 0.4886, 0.5, 0.563], ["Si", "1b", 0.4982, 0.5, 0.1883], ["Si", "1b", 0.4989, 0.5, 0.4394], ["Si", "1b", 0.4983, 0.5, 0.6882], ["Si", "1b", 0.4992, 0.5, 0.9395]], "relaxed_in": "r²SCAN", "starting_structure": "a calculated one from the Open Quantum Materials Database"}, "values": {"refractive_index_at_long_wavelengths": 3.5, "electronic_permittivity": 12.3, "refractive_index_at_589_nm": 4.11, "refractive_index_at_589_nm_by_polarisation": {"along b": 4.1, "along a": 4.1, "along c": 4.14}, "birefringence_at_long_wavelengths": 0.018, "birefringence_at_589_nm": 0.046, "abbe_number": null, "onset_of_direct_absorption_at_1_per_μm_eV": 2.42, "onset_above_band_gap_eV": 1.44, "onset_of_direct_absorption_at_10_per_μm_eV": 2.66, "direct_absorption_at_589_nm_per_μm": 0.26, "efficiency_of_an_ideal_solar_cell_0.5_μm_thick_by_direct_absorption_percent": 7.3}, "ground_state": {"method": "r²SCAN", "program": "dft", "energy_above_hull_meV_per_atom": 8, "magnetic_order": "none"}, "notes_on_the_results": {"notes": ["Every transition is moved up by 0.32 eV, which makes the least direct gap 1.15 eV, as in HSE06. The band gap in HSE06 is 0.98 eV, and without phonons nothing is absorbed between the two.", "The transition across r²SCAN's least direct gap, at a point near k = (0.04, 0, 0), is weak: its Kane energy 2|p|²/m is 0.01 eV, as a mean over polarisations. The first transition at that point whose mean Kane energy is 1 eV or more lies 1.46 eV higher.", "Direct absorption that is under 1 per μm, but can still matter in a thick piece, begins at the least direct gap of 1.15 eV.", "Some polarisation reaches 1 per μm at 2.25 eV, and at 2.51 eV all of them do, a spread of 0.25 eV. The first polarisation lies along c and the last nearly perpendicular to the bc plane, 88° apart.", "Up to 8 eV, the mean ε₂, smoothed by 0.1 eV, has a peak of 38 at 4.4 eV.", "Light of 589 nm lies above the direct gap, so the index there is the real part of a complex one, which we haven't tested and which can change fast with the wavelength. The mean index rises by 0.8769 from 656 to 486 nm, for an Abbe number of 3.6, which doesn't count, since the crystal absorbs at or near those wavelengths.", "Sunlight (AM1.5G) offers 49.4 mA/cm² above the band gap of 0.98 eV, of which a film 500 nm thick on a mirror, with no reflection at its front, absorbs 12.2 by direct transitions. With only the radiative loss of a perfect absorber with that gap, a film's efficiency would be 7.3%.", "The onsets share the error of HSE06's gap. In our tests on 27 semiconductors to which it gave under 1 eV, HSE06 missed the measured gap by 0.2 eV on average.", "The remaining notes are on the crystal's structure and ground state.", "At its size, the gap in r²SCAN is typically 20 to 40% too narrow, by our tests, and can be under half the real one."]}, "run_times": {"this_property": ["HSE06 single point with band energies (32 atoms, 18 k-points, bands at 9 k-points): 60 s on 32 vCPUs (AMD EPYC).", "r²SCAN single point with independent-particle optics (32 atoms, 56 k-points, 28-point k-mesh for the optics, 262 bands, k·p interpolation between the k-points): 77 s on 16 vCPUs (AMD EPYC).", "r²SCAN single point with independent-particle optics (32 atoms, 56 k-points, 1 k-point for the optics, 45 empty bands): 51 s on 16 vCPUs (AMD EPYC).", "Together these used 66 vCPU-minutes."]}}